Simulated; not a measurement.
{"formula": "HoNiSn", "space_group": "P-62m", "property": "orbital make-up of the electronic states", "method": {"name": "r²SCAN, with Löwdin's projections of the states", "program": "our DFT code", "known_error": "In our tests on 61 crystals, our DFT code and VASP agreed within 0.05 eV on a centre and 1 point on a share nine times in ten, but another choice of orbitals often changes a share by 10 to 60% of itself, and typically moves a centre by 0.1 eV, or by 0.3 for an early metal's d and 0.7 for a metal's p."}, "notes": ["Our DFT code projects the states on free atoms' orbitals, made orthogonal by Löwdin's method, and our own script averages over energy, so counts and shares are approximate.", "A shell's centre is the mean energy of the middle 80% of its filled states, over all its element's atoms, and its marks are the means around their 10% and 90% points. Its count includes its share of the bonds, so a formally empty shell has one too.", "Energies are from the Fermi level, and states are counted down to −12 eV, or −17 for Ho 5d, Sn 5s and Sn 5p. A shell may have gaps between its marks, so its centre is a mean and needn't be a level. Weight in a distant band can pull a mark far out, and the centre too.", "Densities of states are of both spins, and are converged to about 5%, except beside narrow peaks and in dips. Those at the Fermi level are averaged over about 0.1 eV, so beside a steep edge they take in its tail.", "The rest of the states lies in shells that aren't named, such as most elements' outer s, or in no orbital, as between the atoms. Most metals' empty p shells aren't projected on, so their neighbours' counts and shares take in part of that weight.", "The d shell of Ho is wide enough to take in part of the neighbours' states, so its weight in the filled states and at the Fermi level can be too high.", "These states are calculated without spin–orbit coupling, which would split Sn 5p.", "The remaining notes are on the crystal's structure and ground state.", "A real form can lie above another if it is made at high pressure or temperature. DFT can also misrank two forms, as r²SCAN puts rutile above anatase, and hcp Co above bcc.", "Ho is calculated as trivalent, with its 4f electrons held in the core, so their moment and levels are left out. Its PAW file is pslibrary's, regenerated with an added f projector that was set by agreement with VASP.", "The ground state's values with spin–orbit coupling are our DFT code's without it, plus the changes that VASP finds in r²SCAN, since our DFT code can't add it with our PAW files that hold 4f electrons in the core."], "caution": "The crystal's structure or ground state is in some doubt; see the notes after the results.", "values": {"filled_shells": {"Ho 5d": {"electrons_per_atom": 2.3, "centre_eV": -2.41, "lower_mark_eV": -6.4, "upper_mark_eV": -0.5}, "Ni 3d": {"electrons_per_atom": 8.9, "centre_eV": -1.86, "lower_mark_eV": -2.8, "upper_mark_eV": -1.0}, "Sn 5s": {"electrons_per_atom": 1.3, "centre_eV": -7.94, "lower_mark_eV": -9.9, "upper_mark_eV": -4.2}, "Sn 5p": {"electrons_per_atom": 3.0, "centre_eV": -2.98, "lower_mark_eV": -5.8, "upper_mark_eV": -0.7}}, "states_at_the_fermi_level_per_eV_per_atom": 0.35, "mean_states_per_eV_per_atom_in_ranges_from_the_fermi_level": {"−1.5 to 0 eV": 0.81, "−0.3 to 0 eV": 0.41, "0 to 0.3 eV": 0.32, "0 to 1.5 eV": 0.46}, "shares_at_the_fermi_level_percent": {"Ho 5d": 35, "Ni 3d": 29, "Sn 5p": 18, "Sn 5s": 2, "the rest": 16}, "states_at_the_fermi_level_per_eV_per_atom_of_its_element": {"Ho 5d": 0.36, "Ni 3d": 0.31, "Sn 5s": 0.023, "Sn 5p": 0.19}}, "structure": {"cell": {"a": 7.202, "c": 3.897}, "sites": [["Ho", "3f", 0.4083, 0, 0], ["Ni", "1a", 0, 0, 0], ["Ni", "2d", "1/3", "2/3", 0.5], ["Sn", "3g", 0.7436, 0, 0.5]], "relaxed_in": "r²SCAN", "starting_structure": "a calculated one from the Materials Project"}, "ground_state": {"method": "r²SCAN", "program": "our DFT code", "energy_above_hull_meV_per_atom": 9, "magnetic_order_without_4f_moments": "none"}, "notes_on_the_results": {"notes": ["Within 1.5 eV of the Fermi level the density of states, per eV and atom and averaged over about 0.1 eV, is highest (1.56) at the lower end of that range. Within 1.5 eV of the Fermi level it is lowest (0.29) at +0.35 eV.", "The remaining notes are on the crystal's structure and ground state.", "The crystal lies 9 meV per atom above another structure of this formula, one from the Materials Project in space group Pnma."]}, "run_times": {"this_property": ["Our DFT code, r²SCAN single point with density of states (9 atoms, 324 k-points, 2,057-point k-mesh for the density of states): 28 s on 16 vCPUs (AMD EPYC)."]}}